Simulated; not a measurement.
{"formula": "K2Ca2IrO6", "space_group": "C2/m", "property": "magnetic ordering temperature, exchange couplings and magnons", "method": {"name": "r²SCAN fit to collinear orders' energies, with a classical Monte Carlo", "program": "The DFT code and UppASD 6.0.2", "known_error": "On insulators in our tests, it came within a quarter of the measured ordering temperature for 8 of 17, and was mostly too high."}, "notes": ["The couplings are from the energies of collinear orders, with the relaxed crystal held. 10 runs were made, in cells of up to 22 atoms. The k-meshes have 30 to 32 points.", "They are fitted to E = −Σ J e·e over pairs of unit vectors, so a positive J favours parallel spins. There are 5 couplings, out to 7.9 Å, which take in those of longer bonds. They have as many terms as there are energies, so nothing tests the fit.", "The Curie–Weiss temperature is much rougher than an ordering temperature, and can have the wrong sign where couplings compete.", "A coupling's neighbours are the number of such pairs that an atom of its first site has, on average.", "With the same couplings, quantum spins S would have mean-field and Curie–Weiss temperatures (S + 1)/S times as large as these classical ones.", "The values leave out spin–orbit coupling.", "The remaining notes are on the crystal's structure and ground state.", "With spin–orbit coupling a gap in r²SCAN is usually too narrow, so it needn't be nearer the real one than the gap without.", "The magnetic orders were compared without spin–orbit coupling, which is strong on Ir, and can change which is lowest.", "r²SCAN can choose the wrong magnetic order, or give one to a crystal that really has none."], "caution": "Some of these results are doubtful; see the notes after them.", "values": {"neel_temperature_K": null, "mean_field_temperature_K": 45, "curie_weiss_temperature_K": -73, "model_keeps_the_order": true, "magnon_bandwidth_meV": 10, "fastest_magnon_speed_km_per_s": 7.0, "mean_spins_with_what_they_induce_μB": {"Ir": 3.0}, "chief_couplings": [{"pair": "Ir–Ir", "distance_Å": 5.67, "neighbours": 4, "spins": "opposed", "J_meV": -3.27}, {"pair": "Ir–Ir", "distance_Å": 5.8, "neighbours": 2, "spins": "parallel", "J_meV": -1.84}, {"pair": "Ir–Ir", "distance_Å": 6.47, "neighbours": 2, "spins": "opposed", "J_meV": -0.75}, {"pair": "Ir–Ir", "distance_Å": 7.31, "neighbours": 2, "spins": "opposed", "J_meV": -0.29}, {"pair": "Ir–Ir", "distance_Å": 7.94, "neighbours": 4, "spins": "parallel", "J_meV": 0.02}]}, "structure": {"cell": {"a": 5.801, "b": 9.75, "c": 6.47, "beta": 107.09}, "sites": [["K", "4g", 0, 0.1699, 0], ["Ca", "4h", 0, 0.3366, 0.5], ["Ir", "2c", 0, 0, 0.5], ["O", "4i", 0.2194, 0, 0.3216], ["O", "8j", 0.1985, 0.1445, 0.6758]], "relaxed_in": "r²SCAN", "starting_structure": "a calculated one from the Alexandria database"}, "ground_state": {"method": "r²SCAN", "program": "dft", "energy_above_hull_meV_per_atom": 7, "magnetic_order": "antiferromagnetic"}, "notes_on_the_results": {"notes": ["All of one atom's couplings add up to: Ir +11.6 meV. In such a sum each counts as positive where it favours this order. In the model, parallel spins lie 15 meV per spin above this order, with the structure held.", "In the model this order is stable against every small turn, so no spiral, canting or other order lies lower.", "In a classical Monte Carlo (UppASD) it orders at 26 K, against 45 K in mean field. In one direction the order has next to no stiffness, so the Monte Carlo's figure depends much on the shape of the sample that was simulated, and isn't given as a value.", "The magnons are from linear spin-wave theory without anisotropy. The long waves' speed in the slowest direction couldn't be settled.", "The remaining notes are on the crystal's structure and ground state.", "Without a U, the gap in r²SCAN of a compound with moments on an open d shell can be several times too narrow."]}, "run_times": {"this_property": ["r²SCAN single point, 6 runs (22 atoms, spin-polarised): from 20 s (32 k-points) to 37 s (30 k-points) on 4 vCPUs (Intel Xeon), summing to 3.0 min.", "r²SCAN single point, 4 runs (22 atoms, 32 k-points, spin-polarised): 10 to 20 s each on 16 vCPUs (Intel Xeon), summing to 55 s.", "UppASD, classical Heisenberg Monte Carlo temperature scan with the model's ground state and spin waves (2 spins and 14 couplings per cell, supercells of some thousands of spins): 17 s on 16 vCPUs (Intel Xeon).", "Together these used 31 vCPU-minutes."]}}